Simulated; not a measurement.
{"property": "core-level binding energies and their shifts (XPS)", "surface": "bare wurtzite ZnO(10-10)", "species": "MoO2Cl2 (dichlorodioxomolybdenum), adsorbed whole. Its Mo is bonded to 1 O of the surface; 1 of its Cl is bonded to 1 Zn of the surface; 1 of its O is bonded to 1 Zn of the surface.", "structure_from": "r²SCAN+rVV10 in our DFT code relaxed it, after a search with a learned potential. It's the lowest structure found in which the adsorbate stays whole, but the search also met a lower product of a reaction. In that functional it lies at -2.79 eV from the clean slab and the free adsorbate.", "series": ["Core levels after adsorption of compounds of Mo on bare wurtzite ZnO(10-10), changing the ligands", "Core levels after adsorption of MoO2Cl2 on the bare nonpolar faces of hexagonal semiconductors, changing the compound", "Core levels after adsorption of MoO2Cl2 on bare oxides, changing the oxide", "Core levels after adsorption of MoO2Cl2 on wurtzite ZnO(10-10), changing how the surface is ended"], "slab": "The slab was cut from the bulk crystal, with 4 bilayers, of which the lowest 2 are held. Its back is bare and relaxed. Here its cell has 64 Zn, 66 O, Mo and 2 Cl in all, on 1.34 nm², which makes 0.75 of the added species per nm².", "definition": "A binding energy is the energy that takes one electron out of that atom's core shell, with the other electrons relaxed and the nuclei held, as in the main line of an X-ray photoelectron spectrum (XPS). It counts from the clean face's vacuum level, with the substrate's own lines held where they are on the clean face, as spectra are aligned in practice. A measured spectrum counts from the sample's Fermi level, and so lies several eV lower, so it's the distances between the lines here, the substrate's included, that compare with one. A shift is this line less the other, so that a positive one is a higher binding energy. Its initial-state part is the change in the depth of the shell's Kohn–Sham level without a hole, and its final-state part is the rest, which is negative where the hole is better screened. Satellites, multiplets and vibrations are left out.", "method": "Plane-wave PAW DFT in VASP 6.6.1, in r²SCAN, HSE06 and PBEsol, all on that one structure, with a cutoff of 450 eV, real-space projectors, Gaussian smearing of 0.05 eV, the Γ point, and the Coulomb kernel cut off across the vacuum. The PAW files are Zn, O, Mo_sv and Cl_GW. Each energy is the difference of two self-consistent total energies, with and without the hole (ΔSCF). The hole is spherical and has no spin, and the rest of the core is frozen. The runs have no spin. The electron leaves the slab. Our own classical correction turns the thin slab, with a hole in every cell, into a thick solid with one hole. It treats the hole as a charge in a layered dielectric (after Komsa and Pasquarello, Phys. Rev. Lett. 110, 095505, 2013), whose permittivity is the slab's own answer to a field in r²SCAN. With a hole the bands' fillings are held, with few or no empty bands, so VASP's warnings of too few bands and of their order are expected. The energy is minimised until a step gains under 3 meV, or for at most 16 steps (twice, if those still gain over 30), in PBEsol from the ground state's orbitals, and then in each other functional from the last one's. That aims at the state which grows out of the ground state, though where the hole pulls an empty level down, electrons can drift into it. Charges are Bader's, from critic2, and count the hole's own. They're only a rough guide to a shift, since a hole makes its atom's basin swell, and the border between two atoms of one element moves easily. So a species' gain of Bader electrons overstates what the hole draws from the slab, most of all where its atom is bonded to the surface. A bond here is a distance within about 0.4 Å of the sum of two covalent radii.", "scale": "", "known_errors": "Our lab check was on OH, water and small molecules on oxides, half of them on TiO₂. r²SCAN missed 14 measured shifts between two lines of one element in one sample by 0.30 eV on average, or 11% of their mean size (HSE06 by 0.31 eV and PBEsol by 0.29 eV), and by 1.1 at most, and had the right sign in 14 of the 14 of 0.2 eV or more. It missed 4 distances between lines of unlike elements by 0.34 eV on average, or 0.16% (HSE06 by 0.26 eV and PBEsol by 0.53 eV), and by 0.5 at most. That met our own marks. It had no case like this one, with such a species on this sort of substrate, so these values' errors may be larger. A transition metal's own line in a compound is less sure: r²SCAN missed 6 measured shifts of Ti, Cr, Fe and Co between gases by 0.45 eV on average, or 18% (HSE06 by 0.30 eV). The scale of Mo and Zn is set in a metallic crystal, and carries over to other materials less well. On such scales r²SCAN's binding energies of gases were off from measurements by -0.1 to +0.1 eV for Sn, -1.2 to -0.3 eV for Ti, -1.1 to -0.3 eV for Cr, +0.3 to +0.4 eV for Fe and +0.2 to +0.9 eV for Co (at most 0.3%), and no other element was tested. A distance between such a line and another element's has that error too, and shifts between like compounds should be surer. On the molecules by which we chose the PAW files, r²SCAN's shifts differed on average from those of all-electron PySCF, whose whole core relaxes, by 0.17 eV for Mo (3%; 4 molecules; 0.04 eV in the final-state part alone), 0.09 eV for Cl (3%; 7 molecules; 0.03 eV in the final-state part alone), 0.03 eV for O (2%; 8 molecules; 0.05 eV in the final-state part alone) and 0.14 eV for Zn (6%; 3 molecules; 0.29 eV in the final-state part alone). In tests on a few insulators and semiconductors, a line moved by 0.03 eV on average and 0.16 at most with the holes twice as far apart, at the same coverage (21 holes, in PBEsol); by 0.03 eV on average and 0.10 at most with a thicker slab (9 holes, in PBEsol); by 0.01 eV on average and 0.08 at most with a finer k-mesh (15 holes, in PBEsol); by 0.03 eV on average and 0.13 at most with a cutoff of 600 eV and exact projectors (9 holes, in r²SCAN). Between our thin slabs of one compound, the distance of the substrate's own lines from each other varies by up to about 0.4 eV (0.7 in SrTiO₃). No shift of a surface species from a free molecule was checked against measurements, and such a one also has the error of the face's vacuum level. The lines are for this coverage, and include the field of the species in the other cells. In three PBEsol tests outside metals, a quarter of the coverage moved a line by 0.14 to 0.37 eV, or 14 to 27% of the species' change to the vacuum level. A line also depends on its structure: bonds 0.02 Å shorter moved one molecule's Hf 4f by 0.22 eV.", "doubts_on_the_structure": ["It counts as whole, but has 1 Mo–Cl bond stretched by over 18%, and so has gone part of the way to a reaction."], "substrate": {"about": "Its own lines are of a hole on one atom near the clean slab's middle, which is only 5 Å under its outermost atoms, moved by their initial-state shifts to the mean of that element's atoms there.", "binding_energy_eV": {"Zn 2p3/2": {"r²SCAN": 1026.1, "HSE06": 1026.16, "PBEsol": 1026.03}, "O 1s": {"r²SCAN": 535.47, "HSE06": 535.37, "PBEsol": 535.62}}, "electronic_permittivity_in_the_slab's_middle_in_r²SCAN": 4.6, "change_of_the_vacuum_level_from_the_clean_face's_in_r²SCAN_eV": 0.5}, "lines": [{"line": "Mo 3d5/2", "atom": "Mo1", "which_is": "Mo in MoO2Cl2, bonded to 2 O and 2 Cl, and to O of the surface", "atoms_like_it_with_itself": 1, "bond_lengths_ang": {"O": [1.67, 1.74], "Cl": [2.27, 2.73], "surface O": [1.91]}, "height_over_the_clean_face's_outermost_heavy_atom_ang": 1.9, "rerun": "So r²SCAN and HSE06 were run again from r²SCAN's own ground state, which stops sooner, with less of that transfer, and those are the values here. Where a transfer is real, the first value may be the better one. PBEsol's correction for the images takes the new dipole too. At first r²SCAN gave 237.37 eV.", "doubt": "Its energy was slow to settle, probably as electrons drifted into a level that the hole pulls down. So every functional's value may include some or all of that transfer, and a measured line may be split, or lie higher. The functionals differ by over 1 eV, which is far more than usual.", "binding_energy_eV": {"r²SCAN": 237.59, "HSE06": 238.51, "PBEsol": 237.03}, "shifts": [{"from": "free MoO2Cl2's Mo bonded to 2 O and 2 Cl", "eV": {"r²SCAN": -2.02, "HSE06": -1.76, "PBEsol": -2.11}, "initial-state_part_in_r²SCAN_eV": -0.06, "final-state_part_in_r²SCAN_eV": -1.96}], "in_r²SCAN": {"bader_charge_without_and_with_the_hole_e": [2.55, 2.21], "species'_gain_of_bader_electrons_with_the_hole": 0.58, "correction_for_the_hole's_images_already_included_eV": 2.56}}, {"line": "Cl 2p3/2", "atom": "Cl2", "which_is": "Cl in MoO2Cl2, bonded to Mo, and to Zn of the surface", "atoms_like_it_with_itself": 1, "bond_lengths_ang": {"Mo": [2.73], "surface Zn": [2.25]}, "height_over_the_clean_face's_outermost_heavy_atom_ang": 2.0, "binding_energy_eV": {"r²SCAN": 204.02, "HSE06": 204.09, "PBEsol": 204.01}, "shifts": [{"from": "free MoO2Cl2's Cl bonded to Mo", "eV": {"r²SCAN": -2.53, "HSE06": -2.5, "PBEsol": -2.56}, "initial-state_part_in_r²SCAN_eV": -1.2, "final-state_part_in_r²SCAN_eV": -1.33}], "in_r²SCAN": {"bader_charge_without_and_with_the_hole_e": [-0.61, 0.05], "species'_gain_of_bader_electrons_with_the_hole": 0.27, "correction_for_the_hole's_images_already_included_eV": 2.66}}, {"line": "O 1s", "atom": "O3", "which_is": "O in MoO2Cl2, bonded to Mo, and to Zn of the surface", "atoms_like_it_with_itself": 1, "bond_lengths_ang": {"Mo": [1.74], "surface Zn": [1.98]}, "height_over_the_clean_face's_outermost_heavy_atom_ang": 1.6, "doubt": "Its energy was slow to settle, probably as electrons drifted into a level that the hole pulls down. So every functional's value may include some or all of that transfer, and a measured line may be split, or lie higher. ", "binding_energy_eV": {"r²SCAN": 536.38, "HSE06": 536.48, "PBEsol": 536.41}, "shifts": [{"from": "the substrate's own line", "eV": {"r²SCAN": 0.91, "HSE06": 1.11, "PBEsol": 0.8}, "initial-state_part_in_r²SCAN_eV": 1.01, "final-state_part_in_r²SCAN_eV": -0.1}, {"from": "free MoO2Cl2's O bonded to Mo", "eV": {"r²SCAN": -2.01, "HSE06": -1.96, "PBEsol": -2.05}, "initial-state_part_in_r²SCAN_eV": -0.49, "final-state_part_in_r²SCAN_eV": -1.52}], "in_r²SCAN": {"bader_charge_without_and_with_the_hole_e": [-0.94, -0.63], "species'_gain_of_bader_electrons_with_the_hole": 0.35, "correction_for_the_hole's_images_already_included_eV": 2.64}}, {"line": "Cl 2p3/2", "atom": "Cl4", "which_is": "Cl in MoO2Cl2, bonded to Mo", "atoms_like_it_with_itself": 1, "bond_lengths_ang": {"Mo": [2.27]}, "height_over_the_clean_face's_outermost_heavy_atom_ang": 3.3, "doubt": "Its energy was slow to settle, probably as electrons drifted into a level that the hole pulls down. So every functional's value may include some or all of that transfer, and a measured line may be split, or lie higher. ", "binding_energy_eV": {"r²SCAN": 204.24, "HSE06": 204.4, "PBEsol": 204.22}, "shifts": [{"from": "free MoO2Cl2's Cl bonded to Mo", "eV": {"r²SCAN": -2.3, "HSE06": -2.19, "PBEsol": -2.35}, "initial-state_part_in_r²SCAN_eV": -0.92, "final-state_part_in_r²SCAN_eV": -1.38}], "in_r²SCAN": {"bader_charge_without_and_with_the_hole_e": [-0.47, 0.12], "species'_gain_of_bader_electrons_with_the_hole": 0.31, "correction_for_the_hole's_images_already_included_eV": 2.8}}, {"line": "O 1s", "atom": "O5", "which_is": "O in MoO2Cl2, bonded to Mo", "atoms_like_it_with_itself": 1, "bond_lengths_ang": {"Mo": [1.67]}, "height_over_the_clean_face's_outermost_heavy_atom_ang": 2.8, "doubt": "Its energy was slow to settle, probably as electrons drifted into a level that the hole pulls down. So every functional's value may include some or all of that transfer, and a measured line may be split, or lie higher. ", "binding_energy_eV": {"r²SCAN": 536.49, "HSE06": 536.7, "PBEsol": 536.49}, "shifts": [{"from": "the substrate's own line", "eV": {"r²SCAN": 1.02, "HSE06": 1.33, "PBEsol": 0.88}, "initial-state_part_in_r²SCAN_eV": 1.16, "final-state_part_in_r²SCAN_eV": -0.14}, {"from": "free MoO2Cl2's O bonded to Mo", "eV": {"r²SCAN": -1.9, "HSE06": -1.74, "PBEsol": -1.97}, "initial-state_part_in_r²SCAN_eV": -0.34, "final-state_part_in_r²SCAN_eV": -1.56}], "in_r²SCAN": {"bader_charge_without_and_with_the_hole_e": [-0.73, -0.49], "species'_gain_of_bader_electrons_with_the_hole": 0.38, "correction_for_the_hole's_images_already_included_eV": 2.67}}, {"line": "Zn 2p3/2", "atom": "Zn6", "which_is": "surface Zn bonded to 3 O, and to O of the species", "atoms_like_it_with_itself": 1, "bond_lengths_ang": {"O": [1.86, 1.99, 2.0], "species O": [1.98]}, "height_over_the_clean_face's_outermost_heavy_atom_ang": 0.0, "binding_energy_eV": {"r²SCAN": 1026.31, "HSE06": 1026.38, "PBEsol": 1026.25}, "shifts": [{"from": "the substrate's own line", "eV": {"r²SCAN": 0.21, "HSE06": 0.22, "PBEsol": 0.22}, "initial-state_part_in_r²SCAN_eV": 0.22, "final-state_part_in_r²SCAN_eV": -0.01}], "in_r²SCAN": {"bader_charge_without_and_with_the_hole_e": [1.31, 1.9], "correction_for_the_hole's_images_already_included_eV": 2.45}}, {"line": "O 1s", "atom": "O7", "which_is": "surface O bonded to 3 Zn, and to Mo of the species", "atoms_like_it_with_itself": 1, "bond_lengths_ang": {"Zn": [2.07, 2.08, 2.15], "species Mo": [1.91]}, "height_over_the_clean_face's_outermost_heavy_atom_ang": 0.1, "binding_energy_eV": {"r²SCAN": 536.42, "HSE06": 536.45, "PBEsol": 536.49}, "shifts": [{"from": "the substrate's own line", "eV": {"r²SCAN": 0.96, "HSE06": 1.07, "PBEsol": 0.87}, "initial-state_part_in_r²SCAN_eV": 1.01, "final-state_part_in_r²SCAN_eV": -0.05}], "in_r²SCAN": {"bader_charge_without_and_with_the_hole_e": [-1.19, -0.78], "correction_for_the_hole's_images_already_included_eV": 2.55}}, {"line": "Zn 2p3/2", "atom": "Zn8", "which_is": "surface Zn bonded to 3 O, and to Cl of the species", "atoms_like_it_with_itself": 1, "bond_lengths_ang": {"O": [1.9, 1.93, 2.15], "species Cl": [2.25]}, "height_over_the_clean_face's_outermost_heavy_atom_ang": 0.0, "binding_energy_eV": {"r²SCAN": 1027.03, "HSE06": 1027.14, "PBEsol": 1026.9}, "shifts": [{"from": "the substrate's own line", "eV": {"r²SCAN": 0.93, "HSE06": 0.98, "PBEsol": 0.87}, "initial-state_part_in_r²SCAN_eV": 0.85, "final-state_part_in_r²SCAN_eV": 0.08}], "in_r²SCAN": {"bader_charge_without_and_with_the_hole_e": [1.26, 1.83], "correction_for_the_hole's_images_already_included_eV": 2.48}}], "agreement_of_the_functionals": {"shifts_whose_sign_they_agree_on": 10, "shifts_whose_sign_they_disagree_on": 0, "their_mean_span": "0.20 eV, or 13% of the shifts' mean size"}, "clean_face's_top_atoms'_binding_energies_in_r²SCAN_eV": ["O bonded to 3 Zn, 0.0 Å deep: 534.74", "Zn bonded to 3 O, 0.3 Å deep: 1026.92", "Zn bonded to 4 O, 0.8 Å deep: 1025.75", "O bonded to 4 Zn, 1.0 Å deep: 535.83"], "structure": {"about": "In Å, with z along the outward normal. The atoms with lines are numbered, and the rest of the species and the slab's nearest atoms follow.", "cell_ang": [[12.903, 0.0, 0.0], [0.0, 10.392, 0.0], [0.0, 0.0, 23.0]], "atoms": ["Mo1 0.00 0.00 0.00", "Cl2 0.79 -2.61 0.12", "O3 -0.24 1.69 -0.34", "Cl4 1.80 0.21 1.37", "O5 -1.35 -0.45 0.87", "Zn6 -0.21 2.87 -1.93", "O7 -0.19 -0.57 -1.82", "Zn8 -0.18 -2.71 -1.91", "O -0.21 4.73 -1.97", "O -1.81 -3.11 -2.81", "O 1.40 -3.14 -2.95", "O -1.79 2.06 -2.85", "O 1.35 2.06 -2.87", "Zn -1.88 0.12 -2.80", "Zn 1.46 0.11 -2.89", "Zn 1.42 5.27 -2.78", "Zn -1.85 5.27 -2.75", "Zn 2.93 -2.36 -2.11", "O 2.94 -0.51 -1.89", "Zn 2.98 2.84 -2.24", "O -3.41 -0.51 -1.90", "Zn -3.42 2.85 -2.24", "Zn -1.81 2.72 -4.74", "Zn 1.37 2.71 -4.76", "Zn -1.81 -2.52 -4.73", "O -1.81 -0.55 -4.66", "Zn 1.38 -2.52 -4.80", "O 1.37 -0.54 -4.72", "Zn -3.45 -2.34 -2.21"]}, "run_times": ["the ground state of a slab in VASP, in PBEsol and then r²SCAN and then HSE06, with its answer to a field (133 atoms): 3,104 s on 16 vCPUs (Intel Xeon).", "a core hole of a slab in VASP, in PBEsol and then r²SCAN and then HSE06, 8 runs (133 atoms): 2,506 to 3,476 s each on 16 vCPUs (AMD EPYC, Intel Xeon).", "a core hole of a slab in VASP, in r²SCAN and then HSE06 (133 atoms): 3,529 s on 16 vCPUs (Intel Xeon)."]}